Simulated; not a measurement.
{"formula": "Mg2Ti3O8", "space_group": "P6_3mc", "property": "point defect", "of": {"defect": "Cl on O's site", "site": ["O", "6c", 0.1634, 0.8366, 0.2713]}, "method": {"name": "HSE06 supercell at one k-point, with the atoms held where r²SCAN left them after a search in PBEsol, and corrected for its size", "program": "VASP 6.6.1, with our DFT code for the band gap and the permittivities, and pydefect 0.10.1 for the correction"}, "notes": ["Only the nearest neighbours are listed, so longer bonds may be left out.", "In such a compound of Ti, HSE06's gap may be too wide as well as too narrow, and the levels' depths err with it.", "The remaining notes are on the crystal's structure and ground state.", "In a wide-gap oxide of Ti, V, Nb, Ta, Mo or W, the gap in r²SCAN is typically 0 to 15% below the measured edge of absorption, by our tests."], "caution": "Some of these results are doubtful; see the notes after them.", "values": {"host_band_gap_eV": 4.39, "stable_charges": [1, 0], "further_charges_may_be_stable": true, "transition_levels": [{"charges": "+1/0", "above_valence_band_eV": 3.81, "below_conduction_band_eV": 0.58}]}, "structure": {"cell": {"a": 5.915, "c": 9.341}, "sites": [["Mg", "2b", "1/3", "2/3", 0], ["Mg", "2b", "1/3", "2/3", 0.3931], ["Ti", "6c", 0.1628, 0.8372, 0.6726], ["O", "2a", 0, 0, 0.0649], ["O", "2b", "1/3", "2/3", 0.7856], ["O", "6c", 0.1634, 0.8366, 0.2713], ["O", "6c", 0.4811, 0.5189, 0.5503]], "relaxed_in": "r²SCAN", "starting_structure": "a calculated one from the Materials Project"}, "ground_state": {"method": "r²SCAN", "program": "our DFT code", "energy_above_hull_meV_per_atom": 48, "magnetic_order": "none"}, "notes_on_the_results": {"notes": ["Charges from +1 to −1 were calculated, in a supercell of 78 atoms whose images lie 10.2 Å apart. There, at one mean-value k-point, away from Γ, VASP relaxed twelve defect structures with PBEsol, and then, with r²SCAN, the best at each charge that the defect held. A relaxation stops, often at its first step in the second functional, once it is predicted to gain under 4 meV more in the first or 8 meV in the second, and that gain is counted. One that runs out of steps may have up to 50 meV left. The size correction (after Kumagai and Oba) uses a static permittivity of 8 to 83 by axis. Of three sites it is on the one that is lowest at a charge of +1, by 0.01 and 0.27 eV in PBEsol. Its other charges were started only there, and on another site its levels may differ. Of the four sites that O has, only three were calculated.", "VASP then ran HSE06 on two of the defect's structures and on the perfect cell, with the atoms held. Those are the states that were stable in r²SCAN or might become so, and the hybrid hasn't tested any other charge. The valence-band top is the perfect cell's highest level, moved by r²SCAN's step from its k-point to the true top, and the gap of 4.4 eV is HSE06's by our DFT code.", "As the Fermi level rises through the gap, the defect's charge goes from +1 to 0. (+1/0) lies 3.81 eV above the valence-band top and 0.58 eV below the conduction-band bottom. No negative state was found to be stable in the gap (but no starting structure put a second electron into the first one's distortion).", "Counting from the valence-band top, the study from r²SCAN's energies, in the same gap, has (+1/0) at 3.59 eV. That study's energy at a charge of 0 isn't plain r²SCAN's, whose self-interaction tends to spread a carrier. The trapped electron's energy is taken from its orbital, as calculated in the same structure without that carrier.", "At a charge of +1, it has 1 Mg at 2.34 Å, 2 Ti at 2.41 Å and 3 O at 2.76 to 2.86 Å, where O had 2 Ti at 1.91 Å and 1 Mg at 2.08 Å, and lies 0.5 Å off the site. At a charge of 0, with one unpaired electron and 53% of the atoms' spin on one Ti, it has 1 Mg at 2.32 Å, 2 Ti at 2.41 Å and 1 O at 2.79 Å, where O had 2 Ti at 1.91 Å and 1 Mg at 2.08 Å, and lies 0.4 Å off the site.", "With self-interaction taken out, the study in r²SCAN traps an electron 0.80 eV from the conduction-band bottom, at a charge of 0. Methods can differ by half an eV or more on such a carrier, even on one structure.", "At a charge of −1 the extra electrons spread widely from each of the search's usual starting structures that settled in PBEsol, whose conduction band lies too low. So four distorted starting structures were relaxed again at a k-point where that band lies 0.14 eV higher. None gave a settled structure with those electrons localised in the gap. A DX centre isn't ruled out.", "The remaining notes are on the crystal's structure and ground state.", "Learned potentials relaxed some other structures of this formula and put them higher, and DFT didn't calculate them, so one may still be lower."], "on_the_method": {"known_error": "Twenty donors' levels were 0.13 eV from measured ones on average, but the eight deeper than 0.1 eV were 0.3 off and the worst 1.2."}}, "run_times": {"this_property": ["Our DFT code, r²SCAN single point (26 atoms, 48 k-points): 7 s on 4 vCPUs (Intel Xeon 6975P-C).", "Our DFT code, HSE06 single point with band energies (26 atoms, 32 k-points, bands at 1 k-point): 62 s on 16 vCPUs (AMD EPYC).", "Our DFT code, r²SCAN single point with band energies (26 atoms, 75 k-points, bands at 4 k-points): 15 s on 4 vCPUs (Intel Xeon 6975P-C).", "Our DFT code, r²SCAN DFPT Γ-point phonons, permittivity and Born charges with their ground state (26 atoms, 48 k-points, further k-points of its own for the field's response): 72 s on 16 vCPUs (AMD EPYC).", "pydefect, finite-size charge corrections, 18 runs: 2 s each on 4 vCPUs (Intel Xeon), summing to 36 s.", "Its runs, timed or not, include those on the perfect crystal, and the semilocal search for the defect's structures."]}}